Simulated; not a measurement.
{"formula": "InRhIrO6", "space_group": "P-31c", "property": "magnetic ground state among collinear orders", "method": {"name": "r²SCAN", "program": "dft", "known_error": "On oxides and halides that come out as metals without a U in our tests, it told rightly whether a magnet has a net moment or is an antiferromagnet in 25 of 44, and gave moments to 32 of 38 that have no magnetic order. Its competing phases and elements may have used any of our builds. Put on one zero, their energies agreed within 0.13 meV per atom in nine of ten, but about one magnetic run in fifty ended in another state."}, "notes": ["The moments are spins alone, and a site's is that within a sphere whose radius is about 0.4 of its atom's shortest bond. That holds only a third to three quarters of a 4d or 5d ion's spin.", "The values with spin–orbit coupling rest on a further run, with no atom moved and the spins started along c. All the others leave it out.", "Without a U, r²SCAN can turn an insulating oxide or halide with moments into a metal.", "The magnetic orders were compared without spin–orbit coupling, which is strong on Rh and Ir, and can change which is lowest.", "r²SCAN can give a metal moments that are too large, or that the real one lacks, and can choose the wrong order."], "caution": "Some of these results are doubtful; see the notes after them.", "values": {"magnetic_order": "ferromagnetic", "kind_of_order_is_decided_in_this_method": false, "net_moment_μB_per_formula_unit": 3.0, "magnetisation_T": 0.34, "site_moments_μB": {"Rh": 0.42, "Ir": 0.87, "O": 0.2}, "spin_polarisation_at_fermi_level_percent": -100, "whole_band_gap_of_the_insulating_spin_eV": 1.8, "with_spin_orbit": {"sizes_of_spin_moments_μB": {"Rh": 0.41, "Ir": 0.78, "O": 0.18}, "net_spin_moment_μB_per_formula_unit": 2.78}, "without_it_on_the_same_k_points": {"sizes_of_spin_moments_μB": {"Rh": 0.42, "Ir": 0.87, "O": 0.2}, "net_spin_moment_μB_per_formula_unit": 3.0}, "list_of_orders": [{"order": "parallel spins", "energy_meV_per_magnetic_atom": 0}, {"order": "spins opposed in none of the Ir–Rh pairs at 2.96 Å and half at 4.57 Å", "energy_meV_per_magnetic_atom": 1.1}, {"order": "spins opposed in none of the Ir–Rh pairs at 2.96 Å and all at 4.57 Å", "energy_meV_per_magnetic_atom": 1.9}, {"order": "spins opposed in 1/3 of the Ir–Rh pairs at 2.96 Å and all at 4.57 Å (0.2 μB on Rh)", "energy_meV_per_magnetic_atom": 22}]}, "structure": {"cell": {"a": 5.118, "c": 9.149}, "sites": [["In", "2b", 0, 0, 0], ["Rh", "2c", "1/3", "2/3", 0.25], ["Ir", "2d", "2/3", "1/3", 0.25], ["O", "12i", 0.0057, 0.3571, 0.6332]], "relaxed_in": "r²SCAN", "starting_structure": "a calculated one from the Alexandria database"}, "ground_state": {"method": "r²SCAN", "program": "dft", "energy_above_hull_meV_per_atom": 100}, "notes_on_the_results": {"notes": ["By their coarse meshes of k-points, the list's energies can be several meV off.", "The polarisation is averaged over about 0.1 eV, and is negative since it favours the minority spin.", "The magnetic order is undecided, since the lowest states are too close to rank with confidence. One of them has opposed spins and no net moment, and the values are for another.", "This is the lowest state found from 15 collinear starts. The list's distances and energies, per Rh or Ir atom, are from rougher runs with fewer k-points, on the structure relaxed from parallel spins. With the full k-points, and relaxed only where that promised a gain, the best other state lies 1.0 meV per Rh or Ir atom higher. The list leaves out further states, from +23 up.", "The Rh and Ir ions lie on a symmetry axis and, by a rough count from the net moment, may have their d level partly filled, and no run started from a Jahn–Teller distortion that alternates from ion to ion. So r²SCAN could have missed a gap that needs such a distortion, or an order of the orbitals or charges.", "It is a half-metal, with its gap in the majority spin."]}}